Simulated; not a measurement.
{"fragment": "SiH2F", "formula": "SiH2F", "face": "tetragonal WSi₂(112)", "about": "Part of a network of reactions for the thermal atomic layer deposition of WSi2 on itself. The slab was cut from the crystal at rev-vdW-DF2's lattice (a = 3.226, c = 7.858 Å), and is 8.4 Å thick, with its lowest 57% of atoms held and Si outermost. In rev-vdW-DF2 it had the lowest surface energy of 19 endings of 9 low-index faces that aren't polar, each in its smallest cell, at chemical potentials midway between those of the film's equilibria with its two neighbouring solids. In rev-vdW-DF2's tests of this slab with Cl, CO and an adatom, a finer k-mesh than the energies' moved an energy of adsorption by up to 0.005 eV (0.3%), a wider cell (where the site was the same) by 0.04 eV (2.4%), and more held layers by 0.09 eV (5.5%), where the percentages are of those energies' mean size. Its outer atoms shift off their symmetric places, in patterns that lie within 0.02 eV a cell of one another. The film is taken to be this form of the crystal, though it may grow in another, or be amorphous.", "method": "Plane-wave PAW DFT. rev-vdW-DF2 made the structures and vibrations, from starts that learned potentials proposed, and r²SCAN+rVV10, optB88-vdW and RPBE are single points on those structures. optB88-vdW is close kin to rev-vdW-DF2, so their agreement shows little, and RPBE has no dispersion, so it binds large fragments too weakly. A star marks what is adsorbed. Each fragment is alone in its cell on a clean face, where a film that grows is crowded and rough. Energies are electronic, with no zero-point energy unless they say so. The slab is W24Si60, with its lowest 48 atoms held, in a cell of 1.24 nm² by 25 Å, with a dipole correction. Its k-mesh is 2×2 shifted for structures and 3×3 for energies, which are extrapolated from a Gaussian smearing of 0.2 eV. Each energy had a search for lower electronic states. rev-vdW-DF2's also tested for a magnet, and the other methods have spin only where it found one. Free molecules and solids were relaxed in rev-vdW-DF2 too, in cells and meshes of their own, and each method has one cutoff for them and the slab. Atoms count as bonded within 1.22 times the sum of their covalent radii plus 0.1 Å, and hollows of different stacking aren't told apart. Wavenumbers are with the slab held still, so by the reduced mass the stretch of a bond to one of its atoms is too low, by up to about half where that atom is much the lighter.", "search": "The learned potential PET-MAD relaxed 40 starts, which were made by docking it at random sites. It then tried 16 changes to the lowest. Another learned potential relaxed 96 more starts. DFT relaxed 5 of the proposed structures.", "known_errors": ["Against 9 binding energies of H, O and small molecules on Ru, Rh and Ir, derived from measurements, the mean absolute error was 0.33 eV (29% of the mean size) in rev-vdW-DF2, 0.49 (43%) in r²SCAN+rVV10, 0.33 (29%) in optB88-vdW and 0.29 (25%) in RPBE. In rev-vdW-DF2, all of them were too strong. RPBE's error is mostly that of NH₃ and two alkanes, which it binds too weakly or not at all. In rev-vdW-DF2, 7 differences between them of over 0.2 eV (0.61 on average) were 25% off, and 100% had the right sign. So rev-vdW-DF2 missed our pass mark (0.2 eV and 25%, with differences under 50% off and 85% right in sign). Trends between faces are barely tested. No measured case had a halogen, a precursor or a large ligand, or was on Mo or a compound.", "A random 75 early fragments were searched again, about three times as hard and from another seed. In rev-vdW-DF2 that found a state over 0.1 eV lower (3% of a mean formation energy) in 6 of them, by at most 0.8 eV. The larger ones among them had had about 50 to 65 starts on PET-MAD, where later ones have 112."], "first_starts_that_became_something_else_on_PET-MAD": {"SiH2* + F*": 4, "SiHF* + H*": 3}, "formation_energy_eV": {"reaction": "HF(g) + SiH4(g) → SiH2F* + 1.5 H2(g)", "rev-vdW-DF2": -1.92, "r²SCAN+rVV10": -2.06, "optB88-vdW": -2.0, "RPBE": -1.52, "range": "0.54 eV, 29% of their mean size (0.14 eV without RPBE)", "signs": "agree"}, "in_rev-vdW-DF2": {"bonded": "Si to 1 Si", "bonds_to_the_slab_Å": {"Si2–Si(s)": [2.34]}, "own_bonds_Å": {"F1–Si2": 1.62, "Si2–H3": 1.5, "Si2–H4": 1.5}, "bader_charge_e": 0.0, "bader_charges_e": {"F1": -0.86, "Si2": 2.16, "H3": -0.65, "H4": -0.65}, "work_function_eV": {"clean": 4.63, "with_it": 4.84}, "largest_move_of_a_slab_atom_Å": 0.09, "wavenumbers_cm-1": "25 29 75 155 299 453 698 801 829 900 2126 2141", "poses_and_their_eV_above_it_on_the_structures_mesh": [["Si to 1 Si", 0.0], ["Si to 1 Si", 0.02]], "structure_Å": "F1 0.00 0.00 3.21; Si2 0.85 1.12 2.41; H3 2.27 1.03 2.87; H4 0.29 2.46 2.77; Si(s) 0.78 0.86 0.09"}, "doubts": ["Some of these results are doubtful; see the notes after them."], "notes_on_the_results": {"doubts": ["In DFT 1 of its 5 starts didn't stay whole, and the lowest of those became SiHF* + H*, so this minimum may be a high and short-lived one, whose energy is no guide to how strongly the face binds it."]}, "run_times": ["a search for a fragment's poses with the learned potential PET-MAD (88 atoms): 211 s on 16 vCPUs (AMD EPYC).", "relaxations with a learned potential, and not DFT (88 atoms): 17 s on one shared H100.", "rev-vdW-DF2 relaxation of a slab, 6 runs (84 to 88 atoms): 26 to 161 s each on 16 vCPUs (AMD EPYC).", "rev-vdW-DF2 single point on a slab, with a search for lower electronic states, 3 runs (84 to 88 atoms): 16 to 220 s each on 16 vCPUs (AMD EPYC).", "r²SCAN+rVV10 single point on a slab, with a search for lower electronic states, 2 runs (84 to 88 atoms): 82 to 155 s each on 16 vCPUs (AMD EPYC).", "optB88-vdW single point on a slab, with a search for lower electronic states, 2 runs (84 to 88 atoms): 29 to 60 s each on 16 vCPUs (AMD EPYC).", "RPBE single point on a slab, with a search for lower electronic states, 2 runs (84 to 88 atoms): 19 to 24 s each on 16 vCPUs (AMD EPYC).", "rev-vdW-DF2 force constants of an adsorbate by finite differences in the DFT code (88 atoms): 375 s on 16 vCPUs (AMD EPYC)."]}